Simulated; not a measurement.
{"reaction": "In(NEt2)3 → InH(NEt2)2 + EtN=CHMe", "what": "β-Hydride elimination from NEt2 in tris(diethylamido)indium, in the gas", "ligands": {"NEt2": "diethylamido"}, "about": "Each species is calculated as one uncharged molecule in vacuum, in its lowest form found, whatever its form in a real solid, liquid or vapour. Molecules are chosen to fill series, and some have never been made.", "series": ["β-Hydride elimination from NEt2 in M(NEt2)3, in the gas", "β-Hydride elimination from X in InX3, in the gas", "β-Hydride elimination from NEt2 in In(NEt2)Z2, in the gas"], "method": {"program": "The DFT code, in Gaussian basis sets, with all electrons and scalar relativity (X2C).", "structures": "Shapes, conformers and spins were searched with the learned potential OrbMol-v2. The lowest few of each spin were then relaxed in PBE0-D3(BJ), which also gave the harmonic vibrations. That used x2c-TZVPPall on C and H, and the energies' basis on other atoms.", "energies": "Single points on those structures, each with a search for lower electronic states, in x2c-TZVPPall (quadruple zeta from K on) with added diffuse functions, and with no counterpoise correction. Open shells are unrestricted, and so is a singlet where that lowers it. Each species has the spin that is lowest in ωB97M-V, which is the main method. ωB97M(2) is a double hybrid.", "CCSD(T)": "On restricted Hartree–Fock orbitals, in x2c-TZVPPall, plus MP2's change on going to x2c-QZVPPall with added diffuse functions. Hf to Hg instead have cc-pwCVTZ-PP and cc-pwCVQZ-PP, with core potentials. The valence is correlated, with any shells just under it, and the rest is frozen. It isn't extrapolated to a complete basis.", "thermal_terms": "An ideal gas at 1 bar, of rigid rotors with PBE0-D3(BJ)'s unscaled harmonic vibrations. The entropy of modes under about 100 cm⁻¹ is damped by Grimme's formula. Only one conformer counts, so entropies and free energies of floppy molecules are rough. All the methods share these terms, and the spin–orbit shift.", "charges_and_bond_orders": "Intrinsic charges and spin populations come from the DFT code's own form of intrinsic atomic orbitals, and bond orders are Wiberg–Mayer indices in similar orbitals.", "spin_orbit_coupling": "Its shift is that of self-consistent two-component PBE0, in a triple-zeta basis with spin–orbit core potentials on heavy atoms. A light degenerate radical has its first-order lowering instead, and a free F, Cl or Br atom has its hydride's shift plus that lowering (an atom's from the DFT code's built-in PBE atom)."}, "check_against_measurements": "This kind of step is unchecked, as the check had no such case. On 16 measured enthalpies of reductive elimination (of H2, CH4, SiH4 or a halogen, mostly from groups 13 and 14), ωB97M-V is off by a mean of 11 kJ/mol (3.7%), and passes the marks that were set beforehand.", "check_of_the_search": "Of 139 random reactions that were searched again, with 2.5 times the effort and other random starts, 0 of 263 species and 2 of 32 saddles came out over 4 kJ/mol lower. The largest fall in a barrier was 41 kJ/mol (13%). The reaction enthalpies moved by a mean of 0.1 kJ/mol (0.04%). That leaves out 1 whose repeat hadn't ended.", "products_less_reactants": {"enthalpy_at_298_K_kJ_per_mol": {"ωB97M-V": 74.7, "PBE0-D3(BJ)": 80.3, "r²SCAN-D4": 74.4, "ωB97M(2)": 76.1, "CCSD(T)": 76.6}, "agreement": "The 5 values agree on its sign. They span 6 kJ/mol, or 8% of ωB97M-V's.", "its_parts_kJ_per_mol": {"ωB97M-V electronic energy": 92.3, "spin–orbit shift": -0.1, "PBE0-D3(BJ) zero-point energy": -18.1, "heating to 298 K": 0.5}, "PBE0-D3(BJ)_entropy_at_298_K_J_per_mol_K": 202, "ωB97M-V_Gibbs_energy_at_1_bar_kJ_per_mol": {"298 K": 15, "500 K": -29, "700 K": -73}, "D3(BJ)_dispersion's_part_of_PBE0's_value_kJ_per_mol": 29.2}, "barrier": {"path": "One step, in the reactant's spin, in which a hydrogen moves from the ligand's β carbon to the centre, through a four-membered ring. No other mechanism was searched, and one may be faster.", "search": "It's the lowest found in 48 tries with the learned potential OrbMol-v2, refined in PBE0-D3(BJ). Only the potential's own saddle, which lies close by, was followed downhill to both sides.", "check_against_measurements": "This reaction counts as unchecked, as the check had too few cases like it. A check on 9 measured activation energies (of β-hydride elimination from alkyls of B, Al and Ga, and of the decay of SiH4, Si2H6 and GeH4) missed its marks, as only 5 gave a saddle in PBE0. With ωB97M-V added for such saddles, 9 of the same cases give one, and ωB97M-V is off by a mean of 10 kJ/mol (6.3%), and most on Si2H6, whose saddle lies under its products. Its changes between like molecules are 83% off, and too few are clear for a verdict.", "from_the_separate_reactants_to_the_saddle_without_tunnelling": {"enthalpy_at_298_K_kJ_per_mol": {"ωB97M-V": 144.2, "PBE0-D3(BJ)": 140.2, "r²SCAN-D4": 127.5, "ωB97M(2)": 146.3, "CCSD(T)": 145.5}, "agreement": "The 5 values agree on its sign. They span 19 kJ/mol, or 13% of ωB97M-V's.", "its_parts_kJ_per_mol": {"ωB97M-V electronic energy": 160.2, "spin–orbit shift": 0.1, "PBE0-D3(BJ) zero-point energy": -14.7, "heating to 298 K": -1.3}, "PBE0-D3(BJ)_entropy_at_298_K_J_per_mol_K": -11, "ωB97M-V_Gibbs_energy_at_1_bar_kJ_per_mol": {"298 K": 147, "500 K": 148, "700 K": 149}, "D3(BJ)_dispersion's_part_of_PBE0's_value_kJ_per_mol": -2.2}, "saddle_in_PBE0-D3(BJ)": {"imaginary_wavenumber_cm⁻¹": 801, "breaking": [{"bond": "C–H", "length_Å": 1.625, "order": 0.34}, {"bond": "In–N", "length_Å": 2.27, "order": 0.43}], "forming": [{"bond": "In–H", "length_Å": 1.917, "order": 0.44}], "moving_hydrogen's_intrinsic_charge_e": -0.16, "centre's_intrinsic_charge_e": 0.93, "atoms_Å": "In 0.000 0.000 0.000; C -2.007 -3.050 0.174; C -0.927 -2.612 1.156; N 0.223 -1.947 0.585; C 1.093 -2.807 -0.178; C 2.387 -2.113 -0.550; H -2.466 -2.178 -0.300; H -2.799 -3.602 0.686; H -1.604 -3.695 -0.610; H -0.571 -3.492 1.712; H -1.389 -1.949 1.893; H 0.626 -3.200 -1.098; H 1.327 -3.690 0.436; H 3.054 -2.787 -1.090; H 2.902 -1.757 0.344; H 2.206 -1.251 -1.204; C -0.606 -0.985 -2.984; C -0.503 0.523 -2.916; N 0.265 0.995 -1.784; C 0.439 2.429 -1.827; C 1.505 2.944 -0.886; H -1.130 -1.293 -3.891; H -1.164 -1.398 -2.138; H 0.385 -1.442 -2.990; H -0.004 0.880 -3.830; H -1.517 0.959 -2.949; H -0.506 2.976 -1.651; H 0.732 2.691 -2.855; H 1.244 2.767 0.160; H 1.641 4.019 -1.018; H 2.458 2.449 -1.079; C -0.810 2.262 2.931; C -0.865 0.981 2.157; N -1.779 0.708 1.219; C -2.476 1.827 0.617; C -3.451 1.332 -0.429; H -1.690 2.309 3.581; H -0.824 3.137 2.283; H 0.082 2.296 3.554; H -0.524 0.110 2.715; H 0.600 1.088 1.460; H -3.021 2.394 1.381; H -1.775 2.541 0.151; H -3.995 2.162 -0.882; H -2.928 0.798 -1.225; H -4.171 0.644 0.017"}}, "rates": {"method": "Transition-state theory for this one path, with no tunnelling or recrossing. It's capped where the step or its reverse would outrun the collisions of hard spheres 5 Å across. It's the forward rate alone, in the high-pressure limit, so a small molecule at a reactor's pressure can be far slower, and a surface far faster. The rates aren't checked against measurements, and an error of 10 kJ/mol changes one 8-fold at 300 °C. The methods share their entropies, whose error can be tenfold too, and isn't in the spread.", "200 °C": {"log10_of_the_rate_per_s": {"ωB97M-V": -3.4, "PBE0-D3(BJ)": -2.9, "r²SCAN-D4": -1.5, "ωB97M(2)": -3.6, "CCSD(T)": -3.5}, "spread_across_methods_in_powers_of_ten": 2.1, "in_ωB97M-V": {"set_by": "the saddle", "ΔH_kJ_per_mol": 144, "log10_of_the_prefactor_of_exp(−ΔH/RT)_per_s": 12.5}}, "300 °C": {"log10_of_the_rate_per_s": {"ωB97M-V": -0.5, "PBE0-D3(BJ)": -0.1, "r²SCAN-D4": 1.1, "ωB97M(2)": -0.7, "CCSD(T)": -0.6}, "spread_across_methods_in_powers_of_ten": 1.7, "in_ωB97M-V": {"set_by": "the saddle", "ΔH_kJ_per_mol": 144, "log10_of_the_prefactor_of_exp(−ΔH/RT)_per_s": 12.7}}, "400 °C": {"log10_of_the_rate_per_s": {"ωB97M-V": 1.6, "PBE0-D3(BJ)": 1.9, "r²SCAN-D4": 2.9, "ωB97M(2)": 1.4, "CCSD(T)": 1.5}, "spread_across_methods_in_powers_of_ten": 1.5, "in_ωB97M-V": {"set_by": "the saddle", "ΔH_kJ_per_mol": 144, "log10_of_the_prefactor_of_exp(−ΔH/RT)_per_s": 12.8}}}, "species": [{"species": "In(NEt2)3", "name": "tris(diethylamido)indium", "formula": "C12H30InN3", "spin": "singlet", "starts_relaxed": {"by the learned potential": 48, "by DFT, until clearly higher": 2}, "in_PBE0-D3(BJ)": {"bonds_to_the_centre": [{"ligand": "NEt2", "count": 2, "distances_Å": {"In–N": 2.035}, "bond_order": 0.89, "relaxed_force_constant_N_per_m": 243, "ligand's_intrinsic_charge_e": -0.32}, {"ligand": "NEt2", "count": 1, "distances_Å": {"In–N": 2.055}, "bond_order": 0.81, "relaxed_force_constant_N_per_m": 213, "ligand's_intrinsic_charge_e": -0.33}], "angles_degrees": {"N–In–N": [111, 124, 125]}, "centre's_charge_e": {"intrinsic": 0.97, "Bader": 1.59}, "dipole_moment_D": 0.62, "highest_filled_level_eV": -5.47, "orbital_gap_eV": 5.03, "zero_point_energy_kJ_per_mol": 1087.4, "entropy_at_298_K_J_per_mol_K": 673, "strongest_harmonic_infrared_bands_[cm⁻¹,km/mol]": [[1204, 168], [2914, 206], [2967, 282], [2979, 161], [3105, 215]], "atoms_Å": "In 0.000 0.000 0.000; C -1.259 -3.523 0.559; C -0.354 -2.634 1.404; N 0.591 -1.831 0.662; C 1.633 -2.590 0.013; C 2.810 -1.724 -0.386; H -1.871 -2.919 -0.116; H -1.932 -4.107 1.192; H -0.681 -4.223 -0.047; H 0.199 -3.266 2.115; H -0.983 -1.972 2.007; H 1.278 -3.142 -0.873; H 1.980 -3.361 0.719; H 3.590 -2.321 -0.863; H 3.238 -1.235 0.492; H 2.510 -0.947 -1.096; C -0.184 -1.195 -2.982; C 0.053 0.298 -3.031; N 0.560 0.835 -1.792; C 0.777 2.259 -1.868; C 1.475 2.807 -0.642; H -0.516 -1.567 -3.952; H -0.962 -1.458 -2.256; H 0.726 -1.730 -2.706; H 0.777 0.514 -3.832; H -0.883 0.800 -3.338; H -0.161 2.820 -2.034; H 1.399 2.465 -2.752; H 0.865 2.677 0.258; H 1.668 3.875 -0.746; H 2.431 2.301 -0.485; C 0.230 1.895 3.321; C -0.753 0.846 2.813; N -1.110 0.962 1.419; C -1.900 2.125 1.097; C -2.635 1.970 -0.220; H -0.162 2.906 3.194; H 1.177 1.830 2.779; H 0.438 1.750 4.384; H -1.668 0.895 3.423; H -0.322 -0.145 2.985; H -2.638 2.273 1.899; H -1.310 3.057 1.063; H -3.234 2.854 -0.443; H -1.935 1.836 -1.051; H -3.297 1.102 -0.188"}}, {"species": "InH(NEt2)2", "name": "bis(diethylamido)hydridoindium", "formula": "C8H21InN2", "spin": "singlet", "starts_relaxed": {"by the learned potential": 48, "by DFT, until clearly higher": 2}, "in_PBE0-D3(BJ)": {"bonds_to_the_centre": [{"ligand": "H", "count": 1, "distances_Å": {"In–H": 1.708}, "bond_order": 0.92, "relaxed_force_constant_N_per_m": 196, "ligand's_intrinsic_charge_e": -0.17}, {"ligand": "NEt2", "count": 2, "distances_Å": {"In–N": 2.03}, "bond_order": 0.91, "relaxed_force_constant_N_per_m": 257, "ligand's_intrinsic_charge_e": -0.32}], "angles_degrees": {"H–In–N": [117, 128], "N–In–N": [116]}, "centre's_charge_e": {"intrinsic": 0.81, "Bader": 1.4}, "dipole_moment_D": 0.47, "highest_filled_level_eV": -5.59, "orbital_gap_eV": 4.83, "zero_point_energy_kJ_per_mol": 741.3, "entropy_at_298_K_J_per_mol_K": 544, "strongest_harmonic_infrared_bands_[cm⁻¹,km/mol]": [[1233, 149], [1847, 148], [2959, 225], [3110, 134], [3123, 122]], "atoms_Å": "In 0.000 0.000 0.000; H 1.407 0.301 0.920; C -3.159 2.097 -0.836; C -2.294 1.122 -1.625; N -0.876 1.217 -1.368; C -0.268 2.405 -1.918; C 1.243 2.392 -1.834; H -2.893 3.134 -1.047; H -3.041 1.930 0.237; H -4.215 1.968 -1.087; H -2.633 0.106 -1.404; H -2.477 1.276 -2.701; H -0.565 2.489 -2.976; H -0.636 3.322 -1.433; H 1.588 2.396 -0.797; H 1.663 3.274 -2.320; H 1.653 1.507 -2.328; C -1.403 -2.345 -2.087; C -1.853 -2.403 -0.639; N -0.890 -1.812 0.260; C -0.820 -2.432 1.561; C -2.024 -2.175 2.459; H -1.224 -1.315 -2.407; H -0.474 -2.904 -2.216; H -2.160 -2.770 -2.750; H -2.857 -1.954 -0.553; H -1.981 -3.457 -0.355; H 0.084 -2.081 2.072; H -0.697 -3.519 1.439; H -2.143 -1.104 2.646; H -2.945 -2.536 1.996; H -1.913 -2.680 3.422"}}, {"species": "EtN=CHMe", "name": "N-ethylethanimine", "formula": "C4H9N", "smiles": "CC=NCC", "spin": "singlet"}], "run_times": ["search over shapes, conformers and spins, with the learned potential OrbMol-v2, 3 runs (14 to 46 atoms): 39 to 957 s each on 4 vCPUs (AMD EPYC).", "PBE0-D3(BJ) relaxations and vibrations, in the DFT code, 2 runs (32 to 46 atoms): 339 to 839 s each on 16 vCPUs (AMD EPYC, Intel Xeon).", "single points in four functionals, with PBE0's charges and bond orders, in the DFT code, 3 runs (32 to 46 atoms): 186 to 462 s each on 16 vCPUs (AMD EPYC).", "PBE0-D3(BJ) relaxations and vibrations, in the DFT code (14 atoms): 23 s on 4 vCPUs (AMD EPYC).", "single points in four functionals, with PBE0's charges and bond orders, in the DFT code (14 atoms): 47 s on 4 vCPUs (AMD EPYC).", "PBE0 single points without and with spin–orbit coupling, in the DFT code, 2 runs (46 atoms): 32 to 46 s each on 16 vCPUs (AMD EPYC, Intel Xeon).", "CCSD(T) in a triple-zeta basis, and MP2 in a quadruple-zeta one, in the DFT code, 3 runs (32 to 46 atoms): 61 to 217 s each on one H200.", "PBE0 single points without and with spin–orbit coupling, in the DFT code (32 atoms): 40 s on 8 vCPUs (AMD EPYC).", "PBE0 single points without and with spin–orbit coupling, in the DFT code (14 atoms): 5 s on 4 vCPUs (AMD EPYC).", "CCSD(T) in a triple-zeta basis, and MP2 in a quadruple-zeta one, in the DFT code (14 atoms): 19 s on 16 vCPUs (AMD EPYC).", "search for the saddle point, with the learned potential OrbMol-v2 (46 atoms): 2,152 s on 4 vCPUs (AMD EPYC).", "PBE0-D3(BJ) saddle search and vibrations, in the DFT code (46 atoms): 902 s on 16 vCPUs (Intel Xeon)."]}